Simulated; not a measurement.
{"material": "amorphous Sb₁₄Se₆₄Te₁₃S₉", "family": "infrared chalcogenide glasses", "design": {"base": "Se", "second": "S", "second_percent": 9, "third": "Te", "third_percent": 13, "fourth": "Sb", "fourth_percent": 14}, "nominal_atomic_percent": {"S": 9.0, "Sb": 14.0, "Se": 64.0, "Te": 13.0}, "method": "One cell of this glass. A learned potential (a NEP) made a melt of about 100 atoms at 1400 K. The DFT code then cooled it on r²SCAN+rVV10's own forces, from 1200 to 300 K at 14 K/ps under 0.3 GPa, at Γ, with large-core PAW datasets, a cutoff of 300 eV, a smearing of 0.15 eV, steps of 7 fs and a loose convergence of the electrons. It then relaxed the atoms and the volume at 0 K, with its usual datasets. One cell's values scatter about the glass's. The load was chosen to bring six trial glasses near their measured densities when a learned potential cooled them. So fast a quench leaves more disorder than a real glass has, and the composition may really crystallise or unmix. The DFT code calculated the cells in r²SCAN+rVV10 at Γ, without spin. A cell counts as relaxed if no force is over 0.15 eV/Å. A learned potential proposes how the ions follow a strain or a field, and directions in which it slides are pinned. That can leave one cell's modulus a fifth too high. The moduli are Voigt's averages, an upper bound. Neighbours are counted within 0.4 Å of the sum of their covalent radii but not across four-membered rings, and their means are over the atoms. The mean bond length averages each kind of bond's median. The formation energy is from the elements' crystals, in the same build and at the same cutoff but on their own k-meshes, with no correction. The electrons' responses are plain r²SCAN's. ε∞ and the Born charges are by perturbation theory, on a shifted 2×2×2 mesh. The spectrum is the DFT code's, of independent electrons on a 2×2×2 mesh, with the empty bands raised by HSE06's shift. Tauc's line is fitted where α is 100,000 to 400,000 per cm. The index is at 1550 nm, from that spectrum alone. The index leaves out the defects' absorption, below the Tauc gap or under 0.25 eV in r²SCAN. From that cut up to the foot of the range of Tauc's fit, or to 0.2 eV above the cut if that is higher, ε₂ is capped by a curve of Tauc's form, (1 − cut/E)², which is scaled to meet the spectrum there, so that ε₂ falls to zero with no step. That shape is a choice. The cut, and the share of ε₂ that the cap keeps, are the whole glass's. A nearly gapless cell's index can be a fifth from the others'. In plain r²SCAN this cell's gap is 1.04 eV at Γ, but 0.87 eV on the spectrum's mesh, so a gap at Γ overstates its band gap.", "check_against_measurements": "None of these values has been checked against measurements.", "atoms_in_the_cell": {"S": 9, "Sb": 14, "Se": 64, "Te": 13}, "density_g_per_cm3": 4.632, "youngs_modulus_gpa": null, "mean_coordination": 2.16, "mean_bond_length_angstrom": 2.501, "formation_energy_ev_per_atom": 0.01, "static_dielectric_constant": 14.235, "refractive_index": 3.048, "tauc_gap_ev": null, "bulk_modulus_gpa": null, "shear_modulus_gpa": null, "electronic_dielectric_constant": 9.331, "hse06_gap_between_levels_at_gamma_ev": 1.424, "failures": [], "structure_relaxed_by_dft": {"cubic_cell_side_angstrom": 14.614, "positions_angstrom": {"S": [[9.288, 1.406, 0.154], [11.864, 1.075, 12.029], [10.209, 3.803, 8.686], [6.985, 2.102, 7.803], [7.259, 12.848, 12.825], [8.948, 9.826, 8.169], [10.323, 7.65, 11.135], [6.149, 0.604, 4.422], [10.899, 10.991, 1.826]], "Sb": [[12.301, 10.986, 4.724], [11.693, 2.057, 0.081], [12.519, 0.108, 8.67], [12.46, 5.887, 1.29], [8.651, 13.213, 7.71], [10.933, 8.546, 7.127], [1.532, 10.641, 5.634], [4.275, 13.826, 13.451], [3.439, 2.307, 5.613], [4.352, 13.529, 3.951], [6.241, 6.359, 13.87], [14.047, 2.96, 5.171], [4.778, 11.738, 7.423], [8.918, 4.537, 1.679]], "Se": [[14.069, 8.11, 3.537], [12.675, 5.054, 11.318], [14.294, 4.365, 0.215], [3.342, 11.242, 9.633], [10.441, 9.198, 4.642], [0.837, 7.604, 13.571], [9.405, 12.393, 12.721], [1.649, 9.86, 8.94], [3.914, 9.736, 6.066], [12.929, 6.097, 9.254], [13.017, 14.094, 6.135], [3.947, 4.787, 6.186], [4.174, 12.086, 0.775], [1.271, 13.734, 2.961], [12.089, 4.396, 7.795], [9.109, 10.058, 13.736], [5.213, 9.451, 12.706], [1.272, 4.539, 1.952], [1.988, 11.46, 3.154], [10.797, 12.899, 9.223], [13.219, 9.798, 11.404], [3.043, 13.349, 6.293], [11.283, 9.373, 10.154], [7.012, 3.616, 10.604], [14.447, 13.238, 9.61], [8.439, 2.202, 12.847], [14.474, 10.437, 1.101], [2.672, 6.901, 0.249], [6.667, 0.876, 2.314], [1.771, 13.077, 13.418], [13.026, 6.721, 5.233], [14.154, 3.243, 10.982], [6.443, 12.13, 10.89], [12.586, 11.658, 12.694], [8.914, 7.206, 1.474], [6.921, 14.062, 9.598], [2.234, 2.346, 13.479], [1.323, 0.418, 10.029], [1.091, 9.916, 13.778], [0.191, 5.36, 5.918], [7.546, 8.315, 3.077], [2.643, 7.581, 9.063], [10.565, 5.166, 14.27], [7.245, 9.355, 6.872], [13.559, 13.851, 2.82], [11.353, 2.119, 2.787], [4.999, 1.119, 7.509], [11.903, 4.367, 3.385], [7.477, 5.816, 11.605], [1.45, 4.72, 10.767], [6.659, 4.111, 0.501], [12.804, 10.308, 7.213], [1.219, 2.122, 6.977], [10.967, 13.261, 5.322], [8.712, 5.419, 8.16], [8.108, 12.548, 4.089], [4.849, 7.745, 9.592], [1.597, 8.274, 4.4], [7.414, 4.043, 4.541], [6.22, 7.372, 7.65], [8.627, 1.038, 6.727], [1.026, 2.522, 3.129], [6.016, 11.463, 4.196], [3.817, 5.399, 13.391]], "Te": [[3.171, 3.264, 9.645], [8.535, 13.599, 1.841], [8.188, 8.703, 11.799], [5.992, 10.32, 0.256], [8.952, 5.751, 5.683], [5.197, 8.235, 2.129], [0.55, 0.501, 12.571], [3.746, 1.313, 0.647], [4.943, 2.712, 11.752], [5.142, 5.069, 3.963], [9.657, 0.539, 11.278], [12.072, 10.02, 0.11], [12.897, 14.09, 0.338]]}}, "notes_on_the_results": {"why_null": "Values of tauc_gap_ev that aren't known to be sound are left out. Values of youngs_modulus_gpa, bulk_modulus_gpa and shear_modulus_gpa that aren't known to be sound are left out."}, "run_times": ["melt and quench on a learned NEP in LAMMPS, and an anneal on PET-MAD-S 1.6, of which only 4 hot melts are used here, 6 runs (100 atoms): 1,184 to 1,299 s each on 4 vCPUs (AMD EPYC).", "r²SCAN+rVV10 dynamics in the DFT code, for one of a quench's four stages, 16 runs (100 atoms): 268 to 467 s each on one H100.", "r²SCAN+rVV10 relaxation, 4 runs (100 atoms): 133 to 267 s each on 8 vCPUs (AMD EPYC).", "r²SCAN optical spectrum and HSE06 levels in the DFT code, 4 runs (100 atoms): 145 to 491 s each on 16 vCPUs (AMD EPYC, Intel Xeon).", "r²SCAN+rVV10 elastic constants in the DFT code, with the ions' moves proposed by the learned potential PET-MAD-S 1.6, 4 runs (100 atoms): 206 to 735 s each on 16 vCPUs (Intel Xeon).", "r²SCAN response to a field in the DFT code, 4 runs (100 atoms): 23 to 25 s each on one H100.", "r²SCAN+rVV10 force constants in the DFT code, along moves proposed by the learned potential PET-MAD-S 1.6, 4 runs (100 atoms): 151 to 232 s each on 16 vCPUs (AMD EPYC, Intel Xeon)."]}